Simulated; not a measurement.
{"formula": "Cs2SnS3", "space_group": "C2/m", "property": "electric field gradients and quadrupole couplings", "method": {"name": "r²SCAN+rVV10", "program": "dft", "known_error": "In our tests on 74 crystals, 83 quadrupole couplings of various elements lay typically 10% from the measured ones, and within 25% four times in five, though small ones can be far off."}, "notes": ["The gradients are for atoms at rest. Vzz is the tensor's principal value of largest size. A coupling is the size of eQVzz/h, for the isotope's tabulated quadrupole moment Q (Stone, IAEA, INDC(NDS)-0833, 2021). A site's number counts its element's sites in the structure's order.", "Spin–orbit coupling is left out, which can move the gradients at and beside Sn. In our tests it moved some heavy elements' by next to nothing, and Bi's in Bi₂Se₃ by over half.", "The remaining notes are on the crystal's structure and ground state.", "The gap in r²SCAN+rVV10 is typically 20 to 30% too narrow, by our tests."], "caution": "Some of these results are doubtful; see the notes after them.", "values": {"sites": {"Cs1": {"Vzz_1e21_V_per_m2": 6.18, "asymmetry": 0.4, "isotope": "133Cs", "quadrupole_coupling_size_MHz": 0.512, "highest_NQR_line_MHz": 0.108}, "Cs2": {"Vzz_1e21_V_per_m2": 6.01, "asymmetry": 0.24, "isotope": "133Cs", "quadrupole_coupling_size_MHz": 0.498, "highest_NQR_line_MHz": 0.106}, "Sn": {"Vzz_1e21_V_per_m2": -14.6, "asymmetry": 0.89}, "S1": {"Vzz_1e21_V_per_m2": -12.7, "asymmetry": 0.49, "Vzz_axis": "at 90° to its shortest bond (to Sn)", "isotope": "33S", "quadrupole_coupling_size_MHz": 21.3, "highest_NQR_line_MHz": 11.1}, "S2": {"Vzz_1e21_V_per_m2": 15.9, "asymmetry": 0.15, "Vzz_axis": "towards a neighbouring Sn", "isotope": "33S", "quadrupole_coupling_size_MHz": 26.6, "highest_NQR_line_MHz": 13.4}, "S3": {"Vzz_1e21_V_per_m2": 16.5, "asymmetry": 0.1, "Vzz_axis": "along c (towards a neighbouring Sn)", "isotope": "33S", "quadrupole_coupling_size_MHz": 27.8, "highest_NQR_line_MHz": 13.9}}}, "structure": {"cell": {"a": 14.172, "b": 7.244, "c": 10.157, "beta": 124.76}, "sites": [["Cs", "4i", 0.0808, 0, 0.3609], ["Cs", "4i", 0.307, 0, 0.1848], ["Sn", "4i", 0.3787, 0, 0.811], ["S", "4g", 0, 0.25, 0], ["S", "4i", 0.1995, 0, 0.7726], ["S", "4i", 0.3862, 0, 0.5869]], "relaxed_in": "r²SCAN+rVV10", "starting_structure": "a calculated one, made by putting other elements into a structure from the Materials Project or the Crystallography Open Database and relaxing it with the learned potential PET-OMat"}, "ground_state": {"method": "r²SCAN+rVV10", "program": "dft", "energy_above_hull_meV_per_atom": 0, "magnetic_order": "none"}, "notes_on_the_results": {"notes": ["By Löwdin's projections, S1's p orbital along the axis of Vzz holds 1.78 electrons, and the two across it 1.44 each on average; S2's p orbital along the axis of Vzz holds 1.30 electrons, and the two across it 1.71 each on average; S3's p orbital along the axis of Vzz holds 1.29 electrons, and the two across it 1.71 each on average. These counts move charge from anions to cations, so they compare only between sites with like neighbours, and to about 0.03 electron. In our tests such counts followed large changes of a gradient, but not always those of about 10%.", "Where the asymmetry is near 1, Vzz's sign and axis say little."]}, "run_times": {"this_property": ["r²SCAN+rVV10 single point with electric field gradients (12 atoms, 100 k-points): 11 s on 16 vCPUs (Intel Xeon).", "r²SCAN+rVV10 single point (12 atoms, 100 k-points): 14 s on 16 vCPUs (Intel Xeon).", "Together these used 6.7 vCPU-minutes."]}}